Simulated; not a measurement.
{"formula": "SrBi2Ta2O9", "space_group": "Cmc2_1", "property": "a dopant's or impurity's charge states, levels and formation energy", "of": {"defect": "Gd on Sr's site"}, "series": ["Guests on Sr's site in SrBi2Ta2O9 (Cmc2_1)", "Gd on Sr's site in different crystals"], "results": {"r²SCAN": {"method": {"name": "r²SCAN supercell at one k-point, searched from several starting structures in PBEsol, corrected for its size, and set against HSE06's band edges, with the energies of the states that are stable or nearly so from a larger supercell of 252 atoms, with the 4f electrons of Gd held in the core, as many as Gd³⁺ has", "program": "VASP 6.6.1 for the supercells and the alignment of the band edges, and our DFT code for the host's permittivities, gap in HSE06 and competing phases, with our own scripts for the search, the relaxations and the size correction", "known_error": "As it's run here, 16 levels of single donors were 0.12 eV from measured ones on average, or 39% of their mean depth. It gave no value for 4 more, which may be the harder ones. The tests of the method as it's run here weren't blind: the calculation, and our rules for which values count, were refined after results on those cases had been seen, though nothing was fitted to them. With earlier builds and no larger supercell, a blind test missed our pass mark on 20 donors, whose depths were 0.15 eV from measured ones on average (75% of the mean depth). Any level at which the 4f shell of Gd gains or loses an electron is missing, and so is any charge that needs one. Formation energies were checked only for 8 interstitial 3d metals in Si, and were 0.43 eV (16%) from measured ones on average, and mostly too low.", "formation_energies": "They are VASP's, all raised by 0.20 eV, which is our DFT code's difference from it on single points at a charge of +1, each with its own elements. That is because VASP's PAW files here are lighter."}, "values": {"host_band_gap_in_HSE06_eV": 3.77, "stable_charges": [1, 0], "further_charges_may_be_stable": true, "transition_levels": [{"charges": "+1/0", "rests_on": "a hydrogen-like model with r²SCAN's band mass", "above_valence_band_eV": 3.77, "below_conduction_band_eV": 0.0, "kind": "shallow donor"}], "formation_energy_with_fermi_level_at_valence_band_top_eV": {"+1": -2.46, "0": 1.31}, "formation_energy_with_fermi_level_in_mid_gap_eV": -0.57, "growth_for_these_energies": {"favours_the_defect": "most", "chemical_potentials_from_elements_at_0_K_eV": {"Gd": -6.62, "Sr": -5.08}, "in_equilibrium_with": ["elemental Bi", "solid Bi₄Ta₂O₁₁ from the Materials Project", "solid BiTaO₄ from the Materials Project", "solid GdTaO₄ from the Materials Project"]}}, "bader_charges": {"method": "Bader's partition of r²SCAN's density in our DFT code, on VASP's structures and spins, in units of e. They are usually much smaller than formal charges.", "by_the_cell's_charge": {"+1": {"guest": 2.24, "atom_that_it_replaces": 1.63, "nearest_neighbours": [{"element": "O", "count": 8, "mean_charge": -1.35, "in_the_perfect_crystal": -1.34}]}}}, "second_code": {"method": "Our DFT code repeated the stable states in r²SCAN as single points on VASP's structures and spins, with its own PAW files and its own energies of the elements. It then searched each for a lower electronic state, with the spin free and the atoms held. The structures, the band edges, any change in a larger supercell and any hydrogen-like estimate are taken from the first calculation, so those aren't checked.", "formation_energy_from_the_elements_in_mid_gap": {"VASP_eV": -2.32, "dft_eV": -2.12, "difference_as_percent": 8.6}, "search_by_charge": {"+1": "It found no state more than 0.05 eV lower."}}}, "HSE06": {"method": {"name": "HSE06 supercell at one k-point, with the atoms relaxed from where r²SCAN left them after a search in PBEsol, and corrected for its size, with r²SCAN's changes of energy in a larger supercell of 252 atoms, with the 4f electrons of Gd held in the core, as many as Gd³⁺ has", "program": "Our DFT code, after the semilocal runs in VASP 6.6.1, with our own scripts for the search, the relaxations and the size correction", "known_error": "As it's run here, 19 levels of single donors were 0.10 eV from measured ones on average, or 32% of their mean depth. It gave no value for 1 more, which may be the harder ones. The tests of the method as it's run here weren't blind: the calculation, and our rules for which values count, were refined after results on those cases had been seen, though nothing was fitted to them. With an earlier build of VASP, no larger supercell and the atoms held, a blind test missed our pass mark on 20 donors, whose depths were 0.13 eV from measured ones on average (59% of the mean depth). Any level at which the 4f shell of Gd gains or loses an electron is missing, and so is any charge that needs one."}, "values": {"host_band_gap_eV": 3.76, "stable_charges": [1, 0], "further_charges_may_be_stable": true, "transition_levels": [{"charges": "+1/0", "rests_on": "a hydrogen-like model with r²SCAN's band mass", "above_valence_band_eV": 3.76, "below_conduction_band_eV": 0.0, "kind": "shallow donor"}]}, "second_code": {"method": "For a random sample, VASP repeated this study in HSE06 with its own PAW files, from the same structures of r²SCAN's, which it relaxed. It shares the host's gap, the step from the supercell's k-point to the valence-band top, the permittivity and r²SCAN's changes in a larger supercell. It tried only the spins that r²SCAN had, and made no search for a lower state."}}, "DD-RSH-CAM": {"method": {"name": "DD-RSH-CAM supercell at one k-point, with the atoms relaxed from where r²SCAN left them after a search in PBEsol, and corrected for its size, with r²SCAN's changes of energy in a larger supercell of 252 atoms, with the 4f electrons of Gd held in the core, as many as Gd³⁺ has", "program": "Our DFT code, after the semilocal runs in VASP 6.6.1, with our own scripts for the search, the relaxations and the size correction", "known_error": "As it's run here, 20 levels of single donors were 0.15 eV from measured ones on average, or 50% of their mean depth, and mostly too deep. The tests of the method as it's run here weren't blind: the calculation, and our rules for which values count, were refined after results on those cases had been seen, though nothing was fitted to them. With an earlier build of VASP, no larger supercell and the atoms held, a blind test missed our pass mark on 17 donors, whose depths were 0.19 eV from measured ones on average (79% of the mean depth). Any level at which the 4f shell of Gd gains or loses an electron is missing, and so is any charge that needs one."}, "values": {"host_band_gap_eV": 4.43, "stable_charges": [1, 0], "further_charges_may_be_stable": true, "transition_levels": [{"charges": "+1/0", "rests_on": "a hydrogen-like model with r²SCAN's band mass", "above_valence_band_eV": 4.43, "below_conduction_band_eV": 0.0, "kind": "shallow donor"}]}, "second_code": {"method": "For a random sample, VASP repeated this study in DD-RSH-CAM with its own PAW files, from the same structures of r²SCAN's, which it relaxed. It shares the host's gap, the step from the supercell's k-point to the valence-band top, the permittivity and r²SCAN's changes in a larger supercell. It tried only the spins that r²SCAN had, and made no search for a lower state."}}}, "agreement": "The functionals r²SCAN, HSE06 and DD-RSH-CAM agree that this defect can turn positive (a donor level), and that it is stable at a charge of +1 and 0. A level counts here however deep it is, and needn't dope the crystal. Further charges may be stable in each. The one level that can be compared is (+1/0): r²SCAN, HSE06 and DD-RSH-CAM make it shallow by the same hydrogen-like model, and differ by under 1% of the gap. These results aren't independent: the hybrids start from r²SCAN's structures and spins, or from each other's, and try no other charge, and r²SCAN takes HSE06's band edges.", "formation_energy_from_the_elements_in_mid_gap": {"about": "The guest comes from its element at 0 K, and any atom that it replaces returns to its own, so no compound limits their chemical potentials. The Fermi level is in the middle of HSE06's gap, and each method has its own lowest charge there. The elements have r²SCAN's structures and magnetic orders in each method, but for weak moments and moves worth under 0.05 eV, and any change that r²SCAN found in a larger supercell is added in each. Unless it's noted otherwise, the r²SCAN and rev-vdW-DF2 values are VASP's, shifted by our DFT code's difference from it on single points in r²SCAN. The HSE06 value comes from the same code and supercells as its levels, with no dispersion forces. The rev-vdW-DF2 value comes from single points in VASP on r²SCAN's structures and spins, at each charge within 0.5 eV of the lowest in r²SCAN. HSE06's and rev-vdW-DF2's formation energies haven't been checked against measurements. The 4f electrons of Gd are held in the core, in the metal too, which may move all these values alike by some tenths of an eV.", "r²SCAN": {"program": "VASP, shifted towards our DFT code", "charge": 1, "energy_eV": -2.12}, "HSE06": {"program": "our DFT code", "charge": 1, "energy_eV": -2.21, "by_charge_with_fermi_level_at_valence_band_top_eV": {"+1": -4.09}}, "rev-vdW-DF2": {"program": "VASP, shifted towards our DFT code", "charge": 1, "energy_eV": -1.91}, "agreement": {"on_the_sign": "they agree", "spread_eV": 0.3, "spread_as_percent_of_the_mean_size": 14}}, "explaining_quantities": {"about": "These are for the first supercell, and the charges that came out stable, except those whose energy is only an estimate. Each functional relaxes from the last one's structure, and stops once it's predicted to gain under 8 meV more (16 in r²SCAN, after its first step), so distances may be a few hundredths of an Å off its own minimum, or still the last one's. One k-point can split bonds that should be equal, by as much as 6% for a soft centre in a narrow gap, and so a splitting of that size doesn't show a real distortion. A guest's move off its site may be false too. Orbitals are Kohn–Sham ones at the supercell's one k-point, which misses the band edges, and count from that functional's own valence-band top with no correction for the cell's charge, so they aren't transition levels. The nearest atoms needn't all be bonded.", "host_band_edges_on_r²SCAN's_structure_with_the_mean_potentials_aligned": {"r²SCAN": {"valence_band_top_eV": 0.0, "conduction_band_bottom_eV": 2.92}, "HSE06": {"valence_band_top_eV": -0.57, "conduction_band_bottom_eV": 3.2}}, "host_static_permittivity_in_r²SCAN_principal_values": [65.8, 75.7, 85.4], "r²SCAN": {"moments_and_shares": "within VASP's atomic spheres", "nearest_atoms_of_the_replaced_atom_Å": {"O": [2.52, 2.58, 2.58, 2.61, 2.61, 2.7, 2.78, 2.78, 2.88, 3.0, 3.0, 3.03]}, "by_charge": {"+1": {"no_atom_moved_in_this_functional": true, "nearest_atoms_Å": {"O": [2.37, 2.41, 2.42, 2.42, 2.45, 2.46, 2.65, 2.65, 3.03, 3.05, 3.22, 3.23]}, "guest_off_its_site_Å": 0.16, "largest_move_of_a_host_atom_Å": 0.21, "the_cell's_moment_μB": 0, "highest_filled_orbital": {"eV": -0.05, "percent_on_the_guest": 0}, "lowest_empty_orbital": {"eV": 3.27, "percent_on_the_guest": 0}}}}, "HSE06": {"moments_and_shares": "Hirshfeld's and Voronoi's, in our DFT code", "nearest_atoms_of_the_replaced_atom_Å": {"O": [2.52, 2.58, 2.58, 2.59, 2.6, 2.69, 2.78, 2.78, 2.88, 2.96, 2.96, 3.04]}, "by_charge": {"+1": {"nearest_atoms_Å": {"O": [2.37, 2.42, 2.42, 2.43, 2.47, 2.47, 2.66, 2.66, 3.04, 3.05, 3.17, 3.17]}, "guest_off_its_site_Å": 0.15, "largest_move_of_a_host_atom_Å": 0.19, "the_cell's_moment_μB": 0, "highest_filled_orbital": {"eV": -0.02, "percent_on_the_guest": 0}, "lowest_empty_orbital": {"eV": 4.15, "percent_on_the_guest": 0}}}}, "DD-RSH-CAM": {"moments_and_shares": "Hirshfeld's and Voronoi's, in our DFT code", "nearest_atoms_of_the_replaced_atom_Å": {"O": [2.53, 2.58, 2.58, 2.59, 2.59, 2.7, 2.78, 2.78, 2.88, 2.91, 2.91, 3.03]}, "by_charge": {"+1": {"nearest_atoms_Å": {"O": [2.39, 2.42, 2.42, 2.45, 2.49, 2.49, 2.66, 2.66, 3.02, 3.04, 3.09, 3.09]}, "guest_off_its_site_Å": 0.14, "largest_move_of_a_host_atom_Å": 0.18, "the_cell's_moment_μB": 0, "highest_filled_orbital": {"eV": -0.02, "percent_on_the_guest": 0}, "lowest_empty_orbital": {"eV": 4.82, "percent_on_the_guest": 0}}}}}, "structure": {"host": {"relaxed_in": "r²SCAN", "relaxed_by": "our DFT code", "cell": {"a": 25.143, "b": 5.553, "c": 5.558}, "sites": [["Sr", "4a", 0, 0.2478, 0], ["Bi", "8b", 0.1999, 0.2819, 0.0875], ["Ta", "8b", 0.0833, 0.2521, 0.4973], ["O", "4a", 0, 0.2068, 0.4833], ["O", "8b", 0.0675, 0.4914, 0.7453], ["O", "8b", 0.0836, 0.0127, 0.2263], ["O", "8b", 0.1567, 0.317, 0.4776], ["O", "8b", 0.2503, 0.0204, 0.2961]], "starting_structure": "a measured one from the Crystallography Open Database"}, "defect_in_r²SCAN": {"supercell_vectors_Å": [[0.0, 0.0, -11.117], [0.0, 11.105, -5.558], [12.571, -2.776, 0.0]], "the_16_nearest_atoms_from_the_guest_by_charge_Å": {"+1": [["O", 0.0, -2.35, -0.26], ["O", 0.0, -0.32, 2.39], ["O", 1.59, 1.38, 1.19], ["O", -1.6, 1.38, 1.19], ["O", 1.59, 1.17, -1.46], ["O", -1.59, 1.18, -1.46], ["O", 2.11, -1.25, 0.99], ["O", -2.12, -1.25, 1.0], ["O", 0.0, 3.02, -0.27], ["O", 0.0, -0.32, -3.03], ["O", -2.19, -1.58, -1.76], ["O", 2.18, -1.58, -1.77], ["Ta", 2.11, -0.02, 2.6], ["Ta", -2.11, -0.02, 2.61], ["Ta", -2.08, 2.75, -0.18], ["Ta", 2.09, 2.75, -0.18]]}}}, "notes": {"on all the methods": ["Charges from +1 to −1 were calculated, in a supercell of 112 atoms whose images lie 11.1 Å apart. There, at one mean-value k-point, away from Γ, VASP relaxed 23 defect structures with PBEsol, and then, with r²SCAN, the best at each charge that the defect held. A relaxation stops, often at its first step in the second functional, once it is predicted to gain under 4 meV more in the first or 8 meV in the second (16 after its first step), and that gain is counted. One that runs out of steps may have up to 50 meV left. The size correction (after Kumagai and Oba) uses a static permittivity of 66 to 85 by axis. Of the structures in PBEsol, 4 began from random distortions, at a charge of +1. Where PBEsol left other forms near the best there, the lowest few were relaxed in r²SCAN too. That stage found no clearly lower state that is counted.", "The 4f electrons of Gd are held in the core, so any band edge, level or trapping that they would bring is left out. At a charge of −1 the extra electrons spread widely from each of the search's usual starting structures that settled in PBEsol, whose conduction band lies too low. So four distorted starting structures were relaxed again at a k-point where that band lies 0.65 eV higher. None gave a settled structure with those electrons localised in the gap. A DX centre isn't ruled out.", "Only the nearest neighbours are listed, so longer bonds may be left out.", "Every value leaves out spin–orbit coupling, which in r²SCAN narrows the host's gap by 0.02 eV (1%).", "The host was relaxed with its symmetry kept. On a coarser k-mesh that both codes took, VASP's gap with the supercell's PAW files differs from our DFT code's in HSE06 by −0.061 eV (−1.6%), and in DD-RSH-CAM by −0.062 eV (−1.4%). The conduction-band bottom is set by our DFT code's gap, so depths below it from VASP's cells would change by as much against VASP's own.", "DD-RSH-CAM's share of exact exchange comes from the electronic permittivity in r²SCAN, and wasn't made self-consistent. Fitted to the screening in the random-phase approximation on r²SCAN's bands, its inverse range is 1.40 Å⁻¹.", "The search can still miss a lower structure. In 91 settled defects of a random sample, twelve further random starting structures at each charge that they held lowered the least energy at some Fermi level by over 0.1 eV in 11, in r²SCAN's first supercell. The median of those falls was 0.4 eV (17% of the gap), and the largest 1.9 eV. Counting unstable charges too, 27 of 424 states fell by over 0.1 eV. This record's values include no such further random structures.", "To scale any error here, 0.1 eV is 2.7% of this crystal's gap in HSE06. The tests and other runs of ours that the methods' notes cite mostly used earlier builds of the programs."], "on r²SCAN": ["Aligned by the mean electrostatic potential, HSE06's valence-band top lies 0.57 eV below r²SCAN's, and its conduction-band bottom 0.28 eV above r²SCAN's, whose gap is 2.92 eV with the supercell's settings. Unless it is said below, a deep level stays put while those edges move, so its depth changes by that edge's shift.", "With r²SCAN, VASP also relaxed the states that are stable or nearly so in a larger supercell, of 252 atoms whose images lie 15.1 Å apart, and corrected them likewise. That changed their energies by −0.01 eV at +1. The results include those changes, while the structures are the first cell's. Any other charge takes the change of the nearest one that was repeated. Counting from the valence-band top, the first cell alone gave (+1/0) shallow, under 0.01 eV from the conduction-band bottom by a hydrogen-like model.", "The level (+1/0) is shallow: no deeper state of its electron was found by a search that began in PBEsol, and a hydrogen-like model with a calculated band mass of 0.54 free-electron masses binds it by under 0.01 eV.", "At a charge of +1, it has 10 O at 2.37 to 3.05 Å, where Sr had 12 O at 2.53 to 3.03 Å (of which 2 O are now 3.22 Å away).", "O₂ is taken as no richer than at 1000 K and 1 bar, and all else is at 0 K. With the Fermi level less than 2.46 eV above the valence-band top its energy is below zero, so it would form until it had pushed the Fermi level back.", "In such a compound of Bi and Ta, HSE06's gap may be too wide as well as too narrow, and the levels' depths err with it. The edges' error also passes into the formation energies of charged states, and of those with a shallow or localised carrier.", "The chemical potentials rest on energies at 0 K in r²SCAN, by our DFT code, of the elements, the host and any competing phases, each relaxed within its symmetry and searched for lower magnetic states in small cells. Those phases were picked from lists of known and predicted crystals by earlier calculations and learned potentials' estimates, so one may have been missed. Unmeasured cells that seem to be only the host with a little of the guest weren't counted.", "In our DFT code's runs too the 4f electrons of Gd were held in the core, which can put a potential that is counted from the metal some tenths of an eV off."], "on HSE06": ["Our DFT code then relaxed the perfect cell and two of the defect's structures in HSE06, on the same lattice. The perfect cell's atoms moved by up to 0.07 Å, which gained 0.29 eV, and the defect's structures were given the same moves beforehand. The valence-band top and the gap of 3.76 eV are HSE06's by our DFT code for the crystal's own cell, whose atoms were relaxed likewise, but on a k-mesh and with its symmetry kept. That narrowed the gap by 0.01 eV.", "At each structure's end our DFT code searched for a lower electronic state, with the net spin free. The atoms were held in that search, so it can miss a state that is lower only once they have moved. For the states that count it found none more than 0.03 eV lower.", "With r²SCAN, VASP also relaxed the states that are stable or nearly so in a larger supercell, of 252 atoms whose images lie 15.1 Å apart, and corrected them likewise. That changed their energies by −0.01 eV at +1. HSE06 wasn't run in that cell, and its energies at those charges are given the same changes. Any other charge takes the change of the nearest one that was repeated.", "As the Fermi level rises through the gap, the defect's charge goes from +1 to 0. (+1/0) is shallow: no deeper state of its electron was found, and a hydrogen-like model with a calculated band mass of 0.54 free-electron masses binds it by under 0.01 eV. No negative state was found to be stable in the gap.", "Counting from the valence-band top, the study from r²SCAN's energies, in HSE06's gap of 3.77 eV on r²SCAN's structure, has (+1/0) shallow, under 0.01 eV from the conduction-band bottom by a hydrogen-like model.", "At a charge of +1, it has 10 O at 2.37 to 3.05 Å, where Sr had 12 O at 2.52 to 3.04 Å (of which 2 O are now 3.17 Å away).", "In HSE06 some of the charge is in a band at a charge of 0, so that state is left out.", "The defect's own relaxation in HSE06 gained 0.02 eV at +1.", "These further numbers aren't settled. A state at a charge of 0 isn't counted, since some of the charge is in a band. If it is counted, then by HSE06's own states, at +1 and 0, (+1/0) lies 0.15 eV inside the conduction band. The energy of so spread an electron depends on the cell. At its one k-point, the perfect crystal's lowest empty level lies 0.36 eV above the conduction-band bottom, and the electron gains up to 0.08 eV by exchange with itself.", "A shallow level's depth isn't the hybrid's own, since the model takes the mass and permittivity that the study in r²SCAN used. In such a compound of Bi and Ta, HSE06's gap may be too wide as well as too narrow, and the levels' depths err with it."], "on DD-RSH-CAM": ["Our DFT code then relaxed the perfect cell and two of the defect's structures in DD-RSH-CAM, on the same lattice. The perfect cell's atoms moved by up to 0.13 Å, which gained 1.06 eV, and the defect's structures were given the same moves beforehand. The valence-band top and the gap of 4.43 eV are DD-RSH-CAM's by our DFT code for the crystal's own cell, whose atoms were relaxed likewise, but on a k-mesh and with its symmetry kept. That narrowed the gap by 0.03 eV. DD-RSH-CAM's share of exact exchange falls from 100% at short range to 19% at long range, which is the inverse of the crystal's electronic permittivity, and is half way between at 0.3 Å. Where a band edge is made of d levels whose shell isn't full, DD-RSH-CAM's gap can be far too wide: by 1 to 3 eV in the monoxides from MnO to NiO (Liu et al., 2020, J. Phys.: Condens. Matter 32, 015502). In our tests it is 0.7 eV too wide in TiO₂, whose shell is empty, and in LiCoO₂, whose cobalt has no moment, it is 6.5 eV where HSE06 gives 4.2.", "At each structure's end our DFT code searched for a lower electronic state, with the net spin free. The atoms were held in that search, so it can miss a state that is lower only once they have moved. For the states that count it found none more than 0.03 eV lower.", "With r²SCAN, VASP also relaxed the states that are stable or nearly so in a larger supercell, of 252 atoms whose images lie 15.1 Å apart, and corrected them likewise. That changed their energies by −0.01 eV at +1. DD-RSH-CAM wasn't run in that cell, and its energies at those charges are given the same changes. Any other charge takes the change of the nearest one that was repeated.", "As the Fermi level rises through the gap, the defect's charge goes from +1 to 0. (+1/0) is shallow: no deeper state of its electron was found, and a hydrogen-like model with a calculated band mass of 0.54 free-electron masses binds it by under 0.01 eV. No negative state was found to be stable in the gap.", "Counting from the valence-band top, the study from r²SCAN's energies, in HSE06's gap of 3.8 eV, has (+1/0) shallow, under 0.01 eV from the conduction-band bottom by a hydrogen-like model.", "At a charge of +1, it has 10 O at 2.39 to 3.04 Å, where Sr had 12 O at 2.53 to 3.03 Å (of which 2 O are now 3.09 Å away).", "In DD-RSH-CAM some of the charge is in a band at a charge of 0, so that state is left out.", "The defect's own relaxation in DD-RSH-CAM gained 0.03 eV at +1.", "These further numbers aren't settled. A state at a charge of 0 isn't counted, since some of the charge is in a band. If it is counted, then by DD-RSH-CAM's own states, at +1 and 0, (+1/0) lies 0.10 eV below the conduction-band bottom. The energy of so spread an electron depends on the cell. At its one k-point, the perfect crystal's lowest empty level lies 0.37 eV above the conduction-band bottom, and the electron gains up to 0.30 eV by exchange with itself.", "A shallow level's depth isn't the hybrid's own, since the model takes the mass and permittivity that the study in r²SCAN used."]}, "run_times": ["HSE06 single point, with a search for lower states, in our DFT code (112 atoms): 852 s on 8 vCPUs (AMD EPYC).", "HSE06 relaxation, with a search for lower states, in our DFT code, 3 runs (112 atoms): 1,200 to 7,668 s each on 8 vCPUs (AMD EPYC).", "HSE06 band edges of the host in our DFT code (28 atoms): 61 s on 16 vCPUs (AMD EPYC).", "HSE06 relaxation of the host's own cell in our DFT code (28 atoms): 318 s on 8 vCPUs (AMD EPYC).", "HSE06 band edges of the host in our DFT code (28 atoms): 111 s on 8 vCPUs (AMD EPYC).", "DD-RSH-CAM single point, with a search for lower states, in our DFT code (112 atoms): 1,713 s on 8 vCPUs (AMD EPYC).", "DD-RSH-CAM relaxation, with a search for lower states, in our DFT code, 3 runs (112 atoms): 2,359 to 14,723 s each on 8 vCPUs (AMD EPYC, Intel Xeon).", "DD-RSH-CAM band edges of the host in our DFT code (28 atoms): 129 s on 16 vCPUs (AMD EPYC).", "DD-RSH-CAM relaxation of the host's own cell in our DFT code (28 atoms): 524 s on 8 vCPUs (AMD EPYC).", "DD-RSH-CAM band edges of the host in our DFT code (28 atoms): 783 s on 8 vCPUs (Intel Xeon).", "HSE06 single point of a reference in our DFT code, 2 runs (1 to 2 atoms): 17 to 27 s each on 8 vCPUs (AMD EPYC).", "r²SCAN single point, with a search for lower states, in our DFT code, 2 runs (112 atoms): 189 to 195 s each on 8 vCPUs (AMD EPYC).", "r²SCAN single point of a reference in our DFT code, 2 runs (1 to 2 atoms): 3 to 6 s each on 8 vCPUs (AMD EPYC)."]}